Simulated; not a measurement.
{"formula": "C7H19Cl2CuN3", "space_group": "P-1", "property": "Bader charges", "method": {"name": "r²SCAN+rVV10, with Bader's analysis of the density", "program": "our DFT code", "known_error": "In our tests on over 100 crystals, our DFT code's and VASP's mean charges of an element differed by 0.01 e in the median, and by about 0.3 e at most, in perchlorates, where our DFT code's match a calculation with all the electrons."}, "notes": ["Sites are numbered by element in the order of the structure's list, and are given only where an element's atoms differ by 0.05 e or more.", "A Bader charge is not an oxidation state: in a salt it's usually smaller, and in an alloy it also counts how the atoms share the space.", "Our own script averages the atoms' charges, and gives any maximum of the density on a bond between two like atoms of a non-metal or metalloid to those atoms.", "The remaining notes are on the crystal's structure and ground state.", "r²SCAN binds monovalent Cu in halides too weakly against divalent Cu and the metal, by 0.3 to 0.5 eV for each Cu atom in our tests against measurement. So it makes the real CuCl, CuBr and CuI unstable, and halides with less Cu too stable.", "Without a U, the gap in r²SCAN+rVV10 of a compound with moments on an open d shell can be several times too narrow.", "r²SCAN+rVV10 can choose the wrong magnetic order, or give one to a crystal that really has none."], "values": {"mean_charges_e": {"N": -1.1, "H": 0.12, "Cu": 1.01, "C": 0.22, "Cl": -0.73}, "charges_of_unlike_sites_e": {"N1": -1.14, "N2": -1.05, "N3": -1.13, "H1": 0.02, "H2": 0.42, "H3": 0.01, "H4": 0.06, "H5": 0.07, "H6": 0.43, "H7": 0.03, "H8": 0.03, "H9": 0.01, "H10": 0.44, "H11": 0.02, "H12": 0.03, "H13": 0.41, "H14": 0.01, "H15": 0.06, "H16": 0.06, "H17": 0.04, "H18": 0.02, "H19": 0.03, "C1": 0.25, "C2": 0.02, "C3": 0.33, "C4": 0.29, "C5": 0.02, "C6": 0.29, "C7": 0.32, "Cl1": -0.69, "Cl2": -0.76}, "mean_basin_volumes_Å3": {"N": 10.7, "H": 5.7, "Cu": 11.7, "C": 7.9, "Cl": 32.8}}, "structure": {"cell": {"a": 6.567, "b": 9.222, "c": 9.341, "alpha": 96.27, "beta": 102.92, "gamma": 90.46}, "sites": [["N", "2i", 0.1744, 0.0994, 0.4271], ["N", "2i", 0.211, 0.3354, 0.2376], ["N", "2i", 0.2566, 0.0861, 0.023], ["H", "2i", 0.0082, 0.3643, 0.474], ["H", "2i", 0.0141, 0.0918, 0.4003], ["H", "2i", 0.0445, 0.5265, 0.8109], ["H", "2i", 0.0617, 0.6901, 0.9344], ["H", "2i", 0.1059, 0.6983, 0.7561], ["H", "2i", 0.1076, 0.0915, 0.9598], ["H", "2i", 0.1424, 0.3395, 0.928], ["H", "2i", 0.1755, 0.1903, 0.6438], ["H", "2i", 0.2255, 0.4431, 0.6044], ["H", "2i", 0.2258, 0.0017, 0.4612], ["H", "2i", 0.2581, 0.5291, 0.3825], ["H", "2i", 0.2963, 0.5225, 0.1526], ["H", "2i", 0.2998, -0.018, 0.0008], ["H", "2i", 0.391, 0.4124, 0.9335], ["H", "2i", 0.3954, 0.1539, 0.8569], ["H", "2i", 0.4139, 0.2097, 0.5875], ["H", "2i", 0.4494, 0.3948, 0.4214], ["H", "2i", 0.4528, 0.8111, 0.9596], ["H", "2i", 0.499, 0.399, 0.2036], ["Cu", "2i", 0.2564, 0.1062, 0.2368], ["C", "2i", 0.0136, 0.6436, 0.8191], ["C", "2i", 0.1787, 0.3624, 0.507], ["C", "2i", 0.2439, 0.2139, 0.5518], ["C", "2i", 0.2817, 0.4117, 0.3896], ["C", "2i", 0.3059, 0.341, 0.9876], ["C", "2i", 0.3349, 0.4063, 0.1475], ["C", "2i", 0.3892, 0.1892, 0.9713], ["Cl", "2i", 0.1847, 0.8464, 0.2043], ["Cl", "2i", 0.3537, 0.8694, 0.6685]], "relaxed_in": "r²SCAN+rVV10", "starting_structure": "a measured one from the Crystallography Open Database"}, "ground_state": {"method": "r²SCAN+rVV10", "program": "our DFT code", "energy_above_hull_meV_per_atom": 120, "magnetic_order": "antiferromagnetic"}, "notes_on_the_results": {"notes": ["The remaining notes are on the crystal's structure and ground state.", "Its volume ends 5% smaller than in the measured structure from which it began. The calculation leaves out thermal and zero-point expansion."]}, "run_times": {"this_property": ["Our DFT code, r²SCAN+rVV10 single point with Bader charges (128 atoms, 40 k-points, spin-polarised): 2.9 min on 16 vCPUs (AMD EPYC)."]}}